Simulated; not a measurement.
{"formula": "C6H12MnN8O2", "space_group": "C2/c", "property": "orbital make-up of the electronic states", "method": {"name": "r²SCAN+rVV10, with Löwdin's projections of the states", "program": "our DFT code", "known_error": "In our tests on 61 crystals, our DFT code and VASP agreed within 0.05 eV on a centre and 1 point on a share nine times in ten, but another choice of orbitals often changes a share by 10 to 60% of itself, and typically moves a centre by 0.1 eV, or by 0.3 for an early metal's d and 0.7 for a metal's p."}, "notes": ["Our DFT code projects the states on free atoms' orbitals, made orthogonal by Löwdin's method, and our own script averages over energy, so counts and shares are approximate.", "A shell's centre is the mean energy of the middle 80% of its filled states, over all its element's atoms, and its marks are the means around their 10% and 90% points. Its count includes its share of the bonds, so a formally empty shell has one too.", "What a shell has below the lowest energy that is counted, as in the 2s bands of N, O and F, is left out, so its count can be short.", "Energies are from the valence-band top, and states are counted down to −12 eV. A shell may have gaps between its marks, so its centre is a mean and needn't be a level. Weight in a distant band can pull a mark far out, and the centre too.", "The shares of the highest filled and the lowest empty state are means over any states that are degenerate with them. Those within 0.3 eV can differ, since a flatter band nearby can outweigh that state.", "The rest of the states lies in shells that aren't named, such as most elements' outer s, or in no orbital, as between the atoms. Most metals' empty p shells aren't projected on, so their neighbours' counts and shares take in part of that weight.", "The remaining notes are on the crystal's structure and ground state.", "r²SCAN makes azides too stable beside N₂. So an azide can seem stable though the real one would release energy by giving off N₂.", "Without a U, the gap in r²SCAN+rVV10 of a compound with moments on an open d shell can be several times too narrow.", "r²SCAN+rVV10 can choose the wrong magnetic order, or give one to a crystal that really has none."], "structure": {"cell": {"a": 20.08, "b": 7.635, "c": 7.156, "beta": 92.66}, "sites": [["Mn", "4c", 0.25, 0.25, 0], ["C", "8f", 0.0315, 0.1973, 0.7932], ["C", "8f", 0.0325, 0.1036, 0.2922], ["C", "8f", 0.0693, 0.2695, 0.3323], ["O", "8f", 0.1757, 0.064, 0.0626], ["N", "8f", 0.0629, 0.0472, 0.835], ["N", "8f", 0.1824, 0.4668, 0.0641], ["N", "8f", 0.1964, 0.4001, 0.6365], ["N", "8f", 0.2093, 0.265, 0.7097], ["H", "8f", 0.0387, 0.364, 0.4045], ["H", "8f", 0.0582, 0.3175, 0.8293], ["H", "8f", 0.0846, 0.3307, 0.2026], ["H", "8f", 0.1147, 0.2439, 0.4165], ["H", "8f", 0.1368, 0.0513, 0.9727], ["H", "8f", 0.1875, 0.0532, 0.6102]], "relaxed_in": "r²SCAN+rVV10", "starting_structure": "a measured one from the Crystallography Open Database"}, "values": {"filled_shells": {"Mn 3d": {"electrons_per_atom": 5.2, "centre_eV": -1.94, "lower_mark_eV": -5.2, "upper_mark_eV": -0.2}, "C 2p": {"electrons_per_atom": 2.6, "centre_eV": -6.52, "lower_mark_eV": -9.5, "upper_mark_eV": -3.2}, "O 2p": {"electrons_per_atom": 5.1, "centre_eV": -5.74, "lower_mark_eV": -9.6, "upper_mark_eV": -3.1}, "N 2p": {"electrons_per_atom": 3.2, "centre_eV": -5.55, "lower_mark_eV": -8.7, "upper_mark_eV": -1.7}, "H 1s": {"electrons_per_atom": 0.5, "centre_eV": -7.1, "lower_mark_eV": -9.7, "upper_mark_eV": -4.7}}, "shares_within_0.3_eV_of_the_valence_band_top_percent": {"Mn 3d": 55, "N 2p": 31, "O 2p": 7, "the rest": 6}, "shares_within_0.3_eV_of_the_conduction_band_bottom_percent": {"N 2p": 53, "C 2p": 40, "H 1s": 2, "the rest": 4}, "shares_of_the_highest_filled_state_percent": {"Mn 3d": 59, "N 2p": 21, "O 2p": 15, "the rest": 5}, "shares_of_the_lowest_empty_state_percent": {"N 2p": 53, "C 2p": 40, "H 1s": 2, "the rest": 4}}, "ground_state": {"method": "r²SCAN+rVV10", "program": "our DFT code", "energy_above_hull_meV_per_atom": 247, "magnetic_order": "antiferromagnetic"}, "notes_on_the_results": {"notes": ["The remaining notes are on the crystal's structure and ground state.", "Its volume ends 7% smaller than in the measured structure from which it began. The calculation leaves out thermal and zero-point expansion."]}, "run_times": {"this_property": ["Our DFT code, r²SCAN+rVV10 single point with density of states (58 atoms, 4×4×4 k-mesh, 8×8×8 k-mesh for the density of states, spin-polarised): 5.6 min on 16 vCPUs (AMD EPYC)."]}}